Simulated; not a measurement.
{"material": "Zr(0001) on BiOCl(001) (matlockite structure)", "family": "metal films on ceramics with which they would react", "design": {"metal": "Zr(0001)", "substrate": "BiOCl(001)"}, "interface": "Zr(0001) on BiOCl(001) (matlockite structure)", "metal_structure": "hcp", "model": "A clean film on a clean face, at 0 K. It is strained to a common cell with at least six of its atoms to a layer, and never to a smaller one or a multiple of that, even where the two lattices match, so it usually meets the face at many different sites. The work of adhesion is the work to part them, or twice the metal's surface energy if that is less. The contact angle follows from it by the Young–Dupré equation.", "method": "r²SCAN+rVV10 with PAW at 450 eV, in the DFT code. The learned potential PET-MAD searched for the face's reconstruction and the film's placing, and DFT relaxed the lowest that it found, with the ceramic's lower half held and the film's outer layers rigid. There is no dipole correction. Each material's crystal and surface energy, and an insulator's band edges, were calculated once beforehand, and aren't among this design's timed runs.", "check_against_measurements": {"summary": "This method failed its check. On 45 pairs that would react, changes in the work of adhesion were 1.3 J/m² from those of liquid drops, mostly read at second hand, where 0.45 was allowed and predicting none gives 0.94. Under half of the large changes had the right sign. The drops' works were divided by 0.78, for temperature. A real drop lies on the products of its reaction, while this film lies on the unreacted crystal. The angle was not scored, and the height and any barrier are unchecked.", "properties": {}}, "warnings": ["A barrier below about 1 eV may be no barrier at all, since r²SCAN's Fermi level stops near its own conduction edge, which lies up to 0.8 eV below HSE06's.", "There is no spin–orbit coupling, which weakens the bonds of metallic bismuth, and lowers the conduction edge of a compound of lead or bismuth."], "work_of_adhesion_J_per_m2": 1.78, "work_to_part_J_per_m2": 1.78, "work_to_part_before_sides_relax_J_per_m2": 4.48, "work_to_part_by_PET_MAD_J_per_m2": 0.86, "given_back_as_sides_relax_J_per_m2": {"film": 0.08, "ceramic": 2.63}, "contact_angle_degrees": 95, "metal_surface_energy_J_per_m2": 1.95, "ceramic_surface_energy_mean_of_both_faces_J_per_m2": 0.21, "first_layer_above_highest_ceramic_atom_angstrom": 1.77, "first_layer_to_nearest_ceramic_atom": {"Zr–Cl": {"least_angstrom": 2.54, "mean_angstrom": 2.74, "film_atoms": 12, "film_atoms_near_the_least": 11, "near_means_within_angstrom": 0.35}, "Zr–Bi": {"least_angstrom": 2.97, "mean_angstrom": 4.21, "film_atoms": 12, "film_atoms_near_the_least": 2, "near_means_within_angstrom": 0.35}, "Zr–O": {"least_angstrom": 5.57, "mean_angstrom": 5.81, "film_atoms": 12, "film_atoms_near_the_least": 8, "near_means_within_angstrom": 0.35}}, "in_the_top_angstrom_of_a_cell_of_the_bare_face": "1 Cl", "area_angstrom2": 105.8, "film_principal_strains": [0.0286, -0.0538], "angle_as_laid_between_film_shortest_in_plane_bond_and_face_shortest_repeat_degrees": 11.3, "k_mesh": [3, 2, 1], "electron_barrier_with_HSE06_edges_eV": 0.54, "ceramic_HSE06_gap_on_its_mesh_eV": 3.64, "barrier_range_over_the_middle_atoms_eV": 0.73, "barrier_definition": "The bulk's HSE06 conduction edge, lined up on the electrostatic potential at the slab's middle atoms, less the slab's r²SCAN+rVV10 Fermi level. The range is the span of those atoms' line-ups. That span is between single sites of a thin, relaxed slab, and isn't the mean's error. In 173 test designs the innermost atoms alone moved the mean by at most about 0.25 eV.", "bulk_HSE06_and_r2SCAN_edges_seconds_on_16_CPUs": 21, "crystals": ["BiOCl is indexed in P4/nmm, with a = 3.887 Å, c = 7.375 Å, as DFT relaxed it. It started from the Crystallography Open Database's entry 4509949, which PET-MAD relaxed first."], "structure_relaxed_by_PET_MAD": {"cell_angstrom": [[3.887, 7.774, 0.0], [-11.661, 3.887, 0.0], [0.0, 0.0, 33.819]], "elements": ["Cl", "Cl", "Cl", "Cl", "Cl", "Cl", "Cl", "Bi", "Bi", "Bi", "Bi", "Bi", "Bi", "Bi", "O", "O", "O", "O", "O", "O", "O", "O", "O", "O", "O", "O", "O", "O", "Bi", "Bi", "Bi", "Bi", "Bi", "Bi", "Bi", "Cl", "Cl", "Cl", "Cl", "Cl", "Cl", "Cl", "Cl", "Cl", "Cl", "Cl", "Cl", "Cl", "Cl", "Bi", "Bi", "Bi", "Bi", "Bi", "Bi", "Bi", "O", "O", "O", "O", "O", "O", "O", "O", "O", "O", "O", "O", "O", "O", "Bi", "Bi", "Bi", "Bi", "Bi", "Bi", "Bi", "Cl", "Cl", "Cl", "Cl", "Cl", "Cl", "Cl", "Zr", "Zr", "Zr", "Zr", "Zr", "Zr", "Zr", "Zr", "Zr", "Zr", "Zr", "Zr", "Zr", "Zr", "Zr", "Zr", "Zr", "Zr", "Zr", "Zr", "Zr", "Zr", "Zr", "Zr", "Zr", "Zr", "Zr", "Zr", "Zr", "Zr", "Zr", "Zr", "Zr", "Zr", "Zr", "Zr", "Zr", "Zr", "Zr", "Zr", "Zr", "Zr", "Zr", "Zr", "Zr", "Zr", "Zr", "Zr"], "positions_angstrom": [[-5.833, 3.884, 5.5], [-5.833, 7.771, 5.5], [-1.946, 3.884, 5.5], [-1.946, 7.771, 5.5], [-9.72, 3.884, 5.5], [1.941, 3.884, 5.5], [1.941, 7.771, 5.5], [-7.775, 5.828, 6.869], [-7.775, 9.715, 6.869], [-3.888, 5.828, 6.869], [-3.888, 9.715, 6.869], [-0.002, 1.941, 6.869], [-0.002, 5.828, 6.869], [-3.888, 1.941, 6.869], [-7.775, 3.884, 8.122], [-7.775, 7.771, 8.122], [-3.888, 3.884, 8.122], [-3.888, 7.771, 8.122], [3.885, 7.771, 8.122], [-0.002, 3.884, 8.122], [-0.002, 7.771, 8.122], [-5.832, 5.828, 8.122], [-5.832, 9.715, 8.122], [-1.945, 5.828, 8.122], [-1.945, 9.715, 8.122], [-9.719, 5.828, 8.122], [1.942, 5.828, 8.122], [-1.945, 1.941, 8.122], [-5.833, 3.884, 9.376], [-5.833, 7.771, 9.376], [-1.946, 3.884, 9.376], [-1.946, 7.771, 9.376], [-9.719, 3.884, 9.376], [1.941, 3.884, 9.376], [1.941, 7.771, 9.376], [-7.774, 5.83, 10.712], [-7.774, 9.717, 10.712], [-3.887, 5.83, 10.712], [-3.887, 9.717, 10.712], [0.0, 1.943, 10.712], [0.0, 5.83, 10.712], [-3.887, 1.943, 10.712], [-5.812, 3.91, 13.014], [-5.81, 7.782, 13.001], [-1.928, 3.901, 13.016], [-1.924, 7.791, 13.022], [-9.701, 3.918, 13.02], [1.954, 3.894, 13.023], [1.948, 7.8, 13.006], [-7.755, 5.844, 14.286], [-7.751, 9.757, 14.236], [-3.876, 5.848, 14.237], [-3.882, 9.779, 14.267], [0.022, 1.984, 14.297], [0.029, 5.832, 14.26], [-3.866, 1.982, 14.247], [-7.746, 3.913, 15.652], [-7.753, 7.789, 15.552], [-3.868, 3.913, 15.589], [-3.866, 7.809, 15.54], [3.892, 7.815, 15.562], [0.01, 3.91, 15.643], [0.02, 7.792, 15.551], [-5.797, 5.85, 15.583], [-5.819, 9.746, 15.549], [-1.938, 5.851, 15.586], [-1.916, 9.756, 15.598], [-9.696, 5.858, 15.632], [1.967, 5.855, 15.561], [-1.948, 1.979, 15.594], [-5.786, 3.904, 16.844], [-5.823, 7.813, 16.684], [-1.962, 3.93, 16.802], [-1.924, 7.807, 16.708], [-9.69, 3.945, 16.85], [1.977, 3.908, 16.825], [1.974, 7.79, 16.716], [-7.505, 5.954, 18.508], [-7.732, 9.775, 18.277], [-3.821, 6.171, 18.528], [-4.09, 9.622, 18.416], [-0.176, 1.948, 18.467], [0.136, 5.914, 18.331], [-3.874, 1.669, 18.579], [-1.736, 13.717, 20.522], [-3.987, 11.591, 20.262], [-6.173, 9.321, 20.479], [-4.803, 14.771, 20.708], [-6.79, 12.446, 20.634], [-9.219, 10.087, 20.551], [-7.593, 15.708, 20.276], [-9.78, 13.517, 20.53], [-12.045, 11.303, 20.494], [-10.435, 16.614, 20.661], [-1.171, 10.637, 20.722], [-3.323, 8.181, 20.51], [0.203, 14.382, 23.072], [-2.054, 12.186, 23.172], [-4.264, 9.94, 22.942], [-2.69, 15.412, 23.025], [-4.915, 13.079, 23.136], [-7.244, 10.79, 23.093], [-5.642, 16.381, 23.189], [-7.816, 14.133, 22.965], [-10.12, 11.83, 23.062], [-8.486, 17.346, 23.037], [-10.782, 15.007, 23.155], [-1.406, 8.866, 23.121], [-1.604, 13.823, 25.75], [-3.872, 11.555, 25.75], [-6.139, 9.288, 25.75], [-4.52, 14.794, 25.75], [-6.787, 12.527, 25.75], [-9.054, 10.26, 25.75], [-7.435, 15.766, 25.75], [-9.702, 13.499, 25.75], [-11.969, 11.232, 25.75], [-10.35, 16.738, 25.75], [-0.956, 10.584, 25.75], [-3.224, 8.316, 25.75], [0.123, 14.255, 28.319], [-2.144, 11.987, 28.319], [-4.412, 9.72, 28.319], [-2.792, 15.226, 28.319], [-5.059, 12.959, 28.319], [-7.327, 10.692, 28.319], [-5.707, 16.198, 28.319], [-7.974, 13.931, 28.319], [-10.242, 11.663, 28.319], [-8.622, 17.17, 28.319], [-10.89, 14.902, 28.319], [-1.496, 8.748, 28.319]]}, "structure_relaxed_by_DFT": {"cell_angstrom": [[3.887, 7.774, 0.0], [-11.661, 3.887, 0.0], [0.0, 0.0, 33.819]], "elements": ["Cl", "Cl", "Cl", "Cl", "Cl", "Cl", "Cl", "Bi", "Bi", "Bi", "Bi", "Bi", "Bi", "Bi", "O", "O", "O", "O", "O", "O", "O", "O", "O", "O", "O", "O", "O", "O", "Bi", "Bi", "Bi", "Bi", "Bi", "Bi", "Bi", "Cl", "Cl", "Cl", "Cl", "Cl", "Cl", "Cl", "Cl", "Cl", "Cl", "Cl", "Cl", "Cl", "Cl", "Bi", "Bi", "Bi", "Bi", "Bi", "Bi", "Bi", "O", "O", "O", "O", "O", "O", "O", "O", "O", "O", "O", "O", "O", "O", "Bi", "Bi", "Bi", "Bi", "Bi", "Bi", "Bi", "Cl", "Cl", "Cl", "Cl", "Cl", "Cl", "Cl", "Zr", "Zr", "Zr", "Zr", "Zr", "Zr", "Zr", "Zr", "Zr", "Zr", "Zr", "Zr", "Zr", "Zr", "Zr", "Zr", "Zr", "Zr", "Zr", "Zr", "Zr", "Zr", "Zr", "Zr", "Zr", "Zr", "Zr", "Zr", "Zr", "Zr", "Zr", "Zr", "Zr", "Zr", "Zr", "Zr", "Zr", "Zr", "Zr", "Zr", "Zr", "Zr", "Zr", "Zr", "Zr", "Zr", "Zr", "Zr"], "positions_angstrom": [[-5.833, 3.884, 5.5], [-5.833, 7.771, 5.5], [-1.946, 3.884, 5.5], [-1.946, 7.771, 5.5], [-9.72, 3.884, 5.5], [1.941, 3.884, 5.5], [1.941, 7.771, 5.5], [-7.775, 5.828, 6.869], [-7.775, 9.715, 6.869], [-3.888, 5.828, 6.869], [-3.888, 9.715, 6.869], [-0.002, 1.941, 6.869], [-0.002, 5.828, 6.869], [-3.888, 1.941, 6.869], [-7.775, 3.884, 8.122], [-7.775, 7.771, 8.122], [-3.888, 3.884, 8.122], [-3.888, 7.771, 8.122], [3.885, 7.771, 8.122], [-0.002, 3.884, 8.122], [-0.002, 7.771, 8.122], [-5.832, 5.828, 8.122], [-5.832, 9.715, 8.122], [-1.945, 5.828, 8.122], [-1.945, 9.715, 8.122], [-9.719, 5.828, 8.122], [1.942, 5.828, 8.122], [-1.945, 1.941, 8.122], [-5.833, 3.884, 9.376], [-5.833, 7.771, 9.376], [-1.946, 3.884, 9.376], [-1.946, 7.771, 9.376], [-9.719, 3.884, 9.376], [1.941, 3.884, 9.376], [1.941, 7.771, 9.376], [-7.774, 5.83, 10.712], [-7.774, 9.717, 10.712], [-3.887, 5.83, 10.712], [-3.887, 9.717, 10.712], [0.0, 1.943, 10.712], [0.0, 5.83, 10.712], [-3.887, 1.943, 10.712], [-5.881, 3.885, 12.933], [-5.892, 7.826, 12.934], [-1.832, 3.947, 12.928], [-1.912, 7.786, 12.838], [-9.762, 3.835, 12.91], [2.033, 3.942, 12.92], [2.028, 7.738, 12.935], [-7.681, 5.763, 14.264], [-7.764, 9.729, 14.196], [-3.83, 5.802, 14.413], [-3.788, 9.732, 14.228], [0.01, 2.056, 14.237], [-0.05, 5.873, 14.279], [-3.848, 2.106, 14.316], [-7.888, 3.835, 15.406], [-7.854, 7.787, 15.59], [-3.807, 3.939, 15.5], [-3.918, 7.778, 15.746], [3.991, 7.789, 15.564], [0.169, 3.947, 15.452], [0.112, 7.844, 15.605], [-5.869, 5.97, 15.482], [-5.865, 9.623, 15.592], [-1.881, 6.092, 15.497], [-1.927, 9.588, 15.386], [-9.69, 5.836, 15.662], [2.001, 5.927, 15.646], [-1.816, 1.89, 15.428], [-5.553, 4.568, 19.016], [-5.886, 7.673, 16.717], [-3.17, 3.542, 17.593], [-1.867, 7.897, 16.652], [-9.617, 3.828, 16.616], [1.892, 3.937, 16.661], [2.009, 7.949, 16.668], [-9.04, 5.305, 19.428], [-7.708, 10.402, 19.17], [-2.52, 6.636, 19.518], [-4.492, 9.459, 19.25], [-0.512, 2.032, 19.238], [0.559, 5.591, 19.222], [-3.938, 1.003, 19.504], [-2.0, 13.735, 21.621], [-4.088, 11.339, 21.185], [-6.458, 9.078, 21.157], [-4.831, 14.654, 21.475], [-7.054, 12.258, 21.184], [-9.324, 9.84, 21.207], [-7.772, 15.488, 21.128], [-9.941, 13.277, 21.331], [-12.264, 10.873, 21.269], [-10.779, 16.445, 21.322], [-1.236, 10.312, 21.296], [-3.623, 8.051, 21.323], [0.083, 14.204, 23.86], [-2.215, 11.808, 23.843], [-4.517, 9.728, 23.763], [-2.897, 15.379, 23.875], [-5.044, 12.867, 23.777], [-7.417, 10.693, 23.772], [-5.845, 16.292, 23.893], [-7.975, 13.911, 23.753], [-10.32, 11.596, 23.774], [-8.735, 17.062, 23.816], [-10.98, 14.822, 23.856], [-1.559, 8.683, 23.794], [-1.873, 13.59, 26.463], [-4.141, 11.323, 26.463], [-6.408, 9.055, 26.463], [-4.789, 14.562, 26.463], [-7.056, 12.294, 26.463], [-9.323, 10.027, 26.463], [-7.704, 15.533, 26.463], [-9.971, 13.266, 26.463], [-12.238, 10.999, 26.463], [-10.619, 16.505, 26.463], [-1.226, 10.351, 26.463], [-3.493, 8.084, 26.463], [-0.146, 14.022, 29.032], [-2.413, 11.755, 29.032], [-4.681, 9.487, 29.032], [-3.061, 14.994, 29.032], [-5.328, 12.726, 29.032], [-7.596, 10.459, 29.032], [-5.976, 15.965, 29.032], [-8.244, 13.698, 29.032], [-10.511, 11.431, 29.032], [-8.891, 16.937, 29.032], [-11.159, 14.67, 29.032], [-1.765, 8.516, 29.032]]}, "notes_on_the_results": {"warnings": ["The ceramic's top, from which the height is taken, is at its highest Cl, and 1.40 Å above the bare face's. Of the atoms in its outer 1 Å, 7 of 7 Cl have risen by 1.05 to 1.40 Å and 2 of 2 Bi have risen by 0.84 to 2.26 Å.", "The ceramic itself would cleave for less than the work of adhesion, at 0.43 J/m².", "By PET-MAD's energies of known phases, these two would react, by 1.08 eV an atom. This is their contact before any new phase has grown."]}, "run_times": ["search of a film's placings with PET-MAD (132 atoms): 140 s on 16 vCPUs (AMD EPYC).", "r²SCAN+rVV10 relaxation of a slab, 7 runs (48 to 132 atoms): 95 to 4,875 s each on 16 vCPUs (Intel Xeon).", "r²SCAN+rVV10 levels of a slab (132 atoms): 128 s on 16 vCPUs (Intel Xeon)."]}